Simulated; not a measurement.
{"property": "hyperfine couplings of a paramagnetic defect, as ESR and ENDOR would see them", "host": "α-Al₂O₃", "formula": "Al2O3", "defect": "C on a site of Al next to an interstitial O", "symbol": "C_Al–O_i", "charge": 0, "spin_S": "1/2", "method": "Every coupling is calculated by DFT, and not measured, in the plane-wave PAW program VASP 6.6.1 (a patched build), with the tensors as in Szász, Hornos, Marsman and Gali (Phys. Rev. B 88, 075202). Each is under its method's name: the screened hybrid HSE06; DD-PBE0, an unscreened hybrid with a share of 1/ε∞ = 0.322 of exact exchange (with ε∞ from r²SCAN in our DFT code); the meta-GGA r²SCAN; or the GGA PBEsol. With less exact exchange a trapped carrier tends to spread further. The cell has 190 sites, on r²SCAN's lattice from our DFT code, with the Γ point alone, a cutoff of 400 eV and the PAW files Al_GW, C and O. The starting structure and the spin came from an earlier search over sites, shapes and spins, in r²SCAN and HSE06 in our DFT code. HSE06 relaxed it at that spin, aiming at forces under 0.05 eV/Å. Each method was then made self-consistent at that one structure and spin, from HSE06's orbitals. The contact term includes VASP's perturbative term for the core's polarisation at C and O, which VASP finds with a GGA's potential in every method. It leaves out the frozen core's polarisation at Al. The calculation is scalar-relativistic, with no spin–orbit coupling, and so has no g shift and no orbital term. It has no vibrations either. Nuclear spins, moments and abundances are from EasySpin's table, after Stone (IAEA INDC(NDS)-0658 and 0650).", "lab_check": "For nuclei other than transition-metal guests' own, the method passed its check against 73 measured couplings of 45 centres: HSE06's median error in a coupling's size was 7%, with 65 within 30%. DD-PBE0's was 7%, r²SCAN's 10% and PBEsol's 19%. HSE06's median error in 16 measured quadrupole couplings' sizes was 8%, and 58 of 71 centres had the point group of their source's model. Signs weren't checked, and many of the measured values were read from abstracts or from others' tables. Another 8 measured centres have no finished calculation.", "known_error": "In tests in HSE06 on a few centres, the largest coupling of the atom with the most spin changed by up to 7% in a cell twice as large (5 centres, in SiC, AlN, Si₃N₄ and HfO₂), by up to 3% with a higher cutoff and finer grids (9 centres), and by under 1% when relaxed further (10). In the first two of those tests, weaker couplings changed by up to 11% and 6%. All of those were at the Γ point. For five more centres in smaller cells of InGaZnO₄, In₂O₃ and ZnO, three of them at a mean-value point, the higher cutoff and finer grids changed none by over 4%. In narrower gaps the spin reaches further, and the errors are larger: for Se⁺ in Si, in PBEsol, 512 sites on a mesh changed the nearest Si's coupling by about 20%, and a weaker one by over a factor of two. Each PAW file was tested on a few small radicals or free ions, against all-electron X2C in PySCF in the same functional, with the coupling's operator by our own code. Each isotope below has VASP's error in a for the worst test with s-like spin, and for the worst with pure p or d spin, whose a comes from polarisation alone, where there was such a test. Those errors are percentages of the all-electron HSE06 value, and a positive one lies on the side away from zero. With p or d spin, much of r²SCAN's and PBEsol's difference from HSE06 in a is this error in the core's treatment, so b and the atoms' spins compare the functionals more fairly. The field gradients weren't tested in that way. Quadrupole couplings of B, Zn, Ga, Ge and In may be somewhat off. Searching 61 defects again, with three times the random moves, found a lower state at 7 of their 183 stable charges (4%).", "definitions": "Couplings are for H = S·A·I, with the state's whole spin S, and include the sign of the isotope's magnetic moment. The isotropic part a is the contact term. The axial part b is half of the dipolar principal value of largest size, so an axial tensor has a + 2b along its axis and a − b across it. At g = 2, 28.0 MHz splits a line by 1 mT. Vzz is the electric field gradient's principal value of largest size, and η is |Vxx − Vyy|/|Vzz|. In the methods other than HSE06, b and Vzz are from the principal values whose axes lie nearest to HSE06's. An atom's spin is the net spin, in electrons, of all the space that is nearer to it than to any other atom, so a vacancy's is shared among its neighbours. The parts by angular momentum are those within its PAW sphere, which misses much of a diffuse orbital and can take in some of a neighbour's. Places are in Å from the defect's middle. They and the axes are in the Cartesian frame of the primitive cell below. A small v is a vacancy.", "notes": ["In the search this charge was never the lowest, at any Fermi level in the gap, so it would be seen only out of equilibrium, as after light or irradiation.", "The quadrupole coupling of Al may be somewhat too small, through its PAW file."], "structure_in_HSE06": {"in_words": "One O lies 0.80 Å from a 6-fold site of Al, with 1 C at 1.20 Å and 4 O at 1.84 to 2.27 Å. One C lies 0.92 Å from a 6-fold site of Al, with 3 O at 1.20 to 1.35 Å. Those two atoms are 1.20 Å apart.", "atoms_as_element_x_y_z_spin": ["O -0.48 0.10 -0.34 0.24", "C 0.48 -0.10 0.34 0.05", "O 1.62 0.30 -0.19 0.03", "O 0.52 -0.85 1.46 0.00", "O -1.26 -1.56 -0.50 0.59", "O -1.41 2.06 -0.47 0.00", "O 0.51 1.69 1.83 0.01", "O 1.13 -2.42 -0.49 0.00", "Al 2.10 1.82 0.99 0.00", "O -1.82 0.39 1.87 0.00"]}, "spin_on_all_atoms_by_element": {"HSE06": {"Al": -0.01, "C": 0.05, "O": 0.96}, "DD-PBE0": {"Al": -0.01, "C": 0.05, "O": 0.96}, "r²SCAN": {"Al": -0.01, "C": 0.06, "O": 0.95}, "PBEsol": {"Al": 0.0, "C": 0.06, "O": 0.94}}, "isotopes": {"¹⁷O": {"I": "5/2", "γ/2π_MHz/T": -5.774, "Q_barn": -0.0256, "natural_abundance_percent": 0.038, "tests_on_radicals": {"with s-like spin": {"all_electron_a_in_HSE06_MHz": -275, "VASP's_error_percent": {"HSE06": 3, "r²SCAN": 15, "PBEsol": 6}}, "with pure p spin": {"all_electron_a_in_HSE06_MHz": -58.8, "VASP's_error_percent": {"HSE06": 5, "r²SCAN": 69, "PBEsol": 19}}, "VASP's_error_in_b_in_HSE06_percent": 2}}, "¹³C": {"I": "1/2", "γ/2π_MHz/T": 10.708, "natural_abundance_percent": 1.07, "tests_on_radicals": {"with s-like spin": {"all_electron_a_in_HSE06_MHz": 288, "VASP's_error_percent": {"HSE06": 1, "r²SCAN": 9, "PBEsol": 5}}, "with pure p spin": {"all_electron_a_in_HSE06_MHz": 83.2, "VASP's_error_percent": {"HSE06": 5, "r²SCAN": 40, "PBEsol": 19}}, "VASP's_error_in_b_in_HSE06_percent": 3}}, "²⁷Al": {"I": "5/2", "γ/2π_MHz/T": 11.103, "Q_barn": 0.1466, "natural_abundance_percent": 100.0, "tests_on_radicals": {"with s-like spin": {"all_electron_a_in_HSE06_MHz": 640, "VASP's_error_percent": {"HSE06": -1, "r²SCAN": -5, "PBEsol": 0}}, "with pure p spin": {"all_electron_a_in_HSE06_MHz": -118, "VASP's_error_percent": {"HSE06": 4, "r²SCAN": 11, "PBEsol": -4}}, "VASP's_error_in_b_in_HSE06_percent": 0}}}, "about_the_shells": "No symmetry was imposed on the runs. The approximate point group has those of the crystal's operations that keep the nearby atoms within 0.07 Å (0.2 Å in a flexible network, if its bonds match), and the main spins and their couplings within 15%, in HSE06 or on a mesh if one was run. Spins and tensors are averaged over it, since the supercell and its k-point often have less symmetry than the defect. Where they split like nuclei by more than that, the group found is too low. A shell is the nuclei of one element that lie about as far from the defect's middle and whose principal values match within about 5% of the largest, by symmetry or by chance. Its values are their mean, and its place, neighbours and axis are those of one of them. Only the defect's own atoms, those with the most spin and the most strongly coupled are given, and none that lies nearly as close to the defect's image in the next cell. The values are for one frozen structure, whose spin can be gathered on fewer atoms than ESR finds. A real centre that hops or tunnels between like distortions shows their average, and one on another of the host's sites may differ.", "approximate_point_group": "C1", "shells": [{"nucleus": "¹⁷O", "count": 1, "role": "the defect's own", "place_Å": "-0.48 0.10 -0.34", "from_the_nearest_atom_with_the_most_spin_Å": 1.84, "neighbours": "1 C at 1.20 Å", "spin_on_each_atom": {"HSE06": 0.244, "DD-PBE0": 0.236, "r²SCAN": 0.244, "PBEsol": 0.257}, "spin_in_its_sphere_in_HSE06": {"s": 0.017, "p": 0.211}, "isotropic_a_MHz": {"HSE06": -135, "DD-PBE0": -144, "r²SCAN": -131, "PBEsol": -97.6}, "core's_part_of_a_in_HSE06_MHz": 35.1, "axial_b_MHz": {"HSE06": -46.8, "DD-PBE0": -45.8, "r²SCAN": -48.1, "PBEsol": -46.6}, "principal_values_in_HSE06_MHz": [-229, -89.8, -87.3], "axis_of_b_in_HSE06": "0.61 0.77 -0.18", "quadrupole_coupling_eQVzz/h_MHz": {"HSE06": 8.37, "DD-PBE0": 8.56, "r²SCAN": 8.17, "PBEsol": 7.53}, "η_in_HSE06": 0.47}, {"nucleus": "¹³C", "count": 1, "role": "the defect's own", "place_Å": "0.48 -0.10 0.34", "from_the_nearest_atom_with_the_most_spin_Å": 2.43, "neighbours": "3 O at 1.20 to 1.35 Å", "spin_on_each_atom": {"HSE06": 0.05, "DD-PBE0": 0.049, "r²SCAN": 0.061, "PBEsol": 0.057}, "spin_in_its_sphere_in_HSE06": {"s": 0.001, "p": 0.033}, "isotropic_a_MHz": {"HSE06": -4.4, "DD-PBE0": -4.46, "PBEsol": -4.67}, "core's_part_of_a_in_HSE06_MHz": -7.95, "axial_b_MHz": {"HSE06": 6.36, "DD-PBE0": 6.23, "r²SCAN": 8.19, "PBEsol": 7.04}, "principal_values_in_HSE06_MHz": [-14.3, 8.33, -7.2], "axis_of_b_in_HSE06": "-0.18 0.95 0.24"}, {"nucleus": "¹⁷O", "count": 1, "role": "the one with the most spin in HSE06", "place_Å": "-1.26 -1.56 -0.50", "neighbours": "3 Al at 1.82 to 1.88 Å and 1 O at 1.84 Å", "spin_on_each_atom": {"HSE06": 0.591, "DD-PBE0": 0.614, "r²SCAN": 0.555, "PBEsol": 0.497}, "spin_in_its_sphere_in_HSE06": {"s": 0.016, "p": 0.517}, "isotropic_a_MHz": {"HSE06": -102, "DD-PBE0": -111, "r²SCAN": -125, "PBEsol": -68.0}, "core's_part_of_a_in_HSE06_MHz": 85.8, "axial_b_MHz": {"HSE06": -102, "DD-PBE0": -106, "r²SCAN": -96.8, "PBEsol": -84.8}, "principal_values_in_HSE06_MHz": [-306, 0.53, 0.18], "axis_of_b_in_HSE06": "0.40 0.91 0.13", "quadrupole_coupling_eQVzz/h_MHz": {"HSE06": -7.93, "DD-PBE0": -8.41, "r²SCAN": -7.2, "PBEsol": -5.99}, "η_in_HSE06": 0.35}, {"nucleus": "¹⁷O", "count": 1, "place_Å": "-1.06 -3.78 -0.45", "from_the_nearest_atom_with_the_most_spin_Å": 2.23, "neighbours": "4 Al at 1.82 to 2.08 Å", "spin_on_each_atom": {"HSE06": 0.054, "DD-PBE0": 0.051, "r²SCAN": 0.06, "PBEsol": 0.065}, "spin_in_its_sphere_in_HSE06": {"s": 0.003, "p": 0.047}, "isotropic_a_MHz": {"HSE06": -24.2, "DD-PBE0": -25.3, "r²SCAN": -26.1, "PBEsol": -20.4}, "core's_part_of_a_in_HSE06_MHz": 7.73, "axial_b_MHz": {"HSE06": -9.92, "DD-PBE0": -9.57, "r²SCAN": -10.8, "PBEsol": -11.0}, "principal_values_in_HSE06_MHz": [-44.0, -14.3, -14.2], "axis_of_b_in_HSE06": "-0.18 0.96 -0.21", "quadrupole_coupling_eQVzz/h_MHz": {"HSE06": -2.1, "DD-PBE0": -2.12, "r²SCAN": -1.97, "PBEsol": -1.88}, "η_in_HSE06": 0.84}, {"nucleus": "¹⁷O", "count": 1, "place_Å": "1.62 0.30 -0.19", "from_the_nearest_atom_with_the_most_spin_Å": 3.45, "neighbours": "1 C at 1.32 Å and 2 Al at 1.93 to 1.98 Å", "spin_on_each_atom": {"HSE06": 0.031, "DD-PBE0": 0.028, "r²SCAN": 0.035, "PBEsol": 0.041}, "spin_in_its_sphere_in_HSE06": {"s": 0.001, "p": 0.026}, "isotropic_a_MHz": {"HSE06": -6.31, "DD-PBE0": -6.29, "r²SCAN": -9.31, "PBEsol": -6.34}, "core's_part_of_a_in_HSE06_MHz": 4.69, "axial_b_MHz": {"HSE06": -6.3, "DD-PBE0": -5.84, "r²SCAN": -7.07, "PBEsol": -7.73}, "principal_values_in_HSE06_MHz": [-18.9, -0.39, 0.36], "axis_of_b_in_HSE06": "0.83 -0.54 -0.09", "quadrupole_coupling_eQVzz/h_MHz": {"HSE06": 8.1, "DD-PBE0": 8.2, "r²SCAN": 7.95, "PBEsol": 7.46}, "η_in_HSE06": 0.96}, {"nucleus": "²⁷Al", "count": 1, "place_Å": "-0.33 -2.45 -1.87", "from_the_nearest_atom_with_the_most_spin_Å": 1.88, "neighbours": "6 O at 1.81 to 2.08 Å", "spin_on_each_atom": {"HSE06": -0.004, "DD-PBE0": -0.004, "r²SCAN": -0.004, "PBEsol": -0.002}, "spin_in_its_sphere_in_HSE06": {"s": -0.002, "p": -0.003}, "isotropic_a_MHz": {"HSE06": -16.9, "DD-PBE0": -17.7, "r²SCAN": -16.3, "PBEsol": -14.2}, "axial_b_MHz": {"HSE06": 1.09, "DD-PBE0": 1.1, "r²SCAN": 0.95, "PBEsol": 0.96}, "principal_values_in_HSE06_MHz": [-18.2, -17.8, -14.7], "axis_of_b_in_HSE06": "-0.55 0.48 0.69", "quadrupole_coupling_eQVzz/h_MHz": {"HSE06": -6.31, "DD-PBE0": -6.28, "r²SCAN": -6.24, "PBEsol": -6.45}, "η_in_HSE06": 0.67}, {"nucleus": "²⁷Al", "count": 1, "place_Å": "-2.78 -0.99 -1.34", "from_the_nearest_atom_with_the_most_spin_Å": 1.82, "neighbours": "6 O at 1.82 to 2.05 Å", "spin_on_each_atom": {"HSE06": -0.003, "DD-PBE0": -0.004, "r²SCAN": -0.003, "PBEsol": -0.002}, "spin_in_its_sphere_in_HSE06": {"s": -0.002, "p": -0.003}, "isotropic_a_MHz": {"HSE06": -15.4, "DD-PBE0": -16.4, "r²SCAN": -15.4, "PBEsol": -12.5}, "axial_b_MHz": {"HSE06": 0.94, "DD-PBE0": 0.94, "r²SCAN": 0.81, "PBEsol": 0.87}, "principal_values_in_HSE06_MHz": [-16.7, -16.1, -13.6], "axis_of_b_in_HSE06": "0.86 -0.27 0.43", "quadrupole_coupling_eQVzz/h_MHz": {"HSE06": -3.64, "DD-PBE0": -3.61, "r²SCAN": -3.59, "PBEsol": -3.79}, "η_in_HSE06": 0.39}, {"nucleus": "²⁷Al", "count": 1, "place_Å": "-0.37 -2.55 0.81", "from_the_nearest_atom_with_the_most_spin_Å": 1.86, "neighbours": "6 O at 1.80 to 2.02 Å", "spin_on_each_atom": {"HSE06": -0.004, "DD-PBE0": -0.004, "r²SCAN": -0.004, "PBEsol": -0.002}, "spin_in_its_sphere_in_HSE06": {"s": -0.001, "p": -0.003, "d": -0.001}, "isotropic_a_MHz": {"HSE06": -11.2, "DD-PBE0": -12.1, "r²SCAN": -10.6, "PBEsol": -8.64}, "axial_b_MHz": {"HSE06": 0.79, "DD-PBE0": 0.8, "r²SCAN": 0.67, "PBEsol": 0.68}, "principal_values_in_HSE06_MHz": [-12.4, -11.5, -9.61], "axis_of_b_in_HSE06": "0.49 -0.48 0.73", "quadrupole_coupling_eQVzz/h_MHz": {"HSE06": 7.71, "DD-PBE0": 7.73, "r²SCAN": 7.51, "PBEsol": 7.61}, "η_in_HSE06": 0.97}], "agreement_between_methods": {"about": "Each is against HSE06. The overlap is 1 − Σ|s − s′|/Σ(|s| + |s′|) over all atoms, and is 1 where their spins are the same. The counts and the mean are over the shells above that have a principal value of 5 MHz or more in HSE06, and the mean is of the changes' sizes, in the principal value whose axis lies nearest to that of HSE06's largest.", "DD-PBE0": {"overlap_of_the_atoms'_spins": 0.98, "shells_with_the_same_sign_of_a": "8 of 8", "same_strongest_shell": true, "mean_change_in_the_largest_principal_value_percent": 4}, "r²SCAN": {"overlap_of_the_atoms'_spins": 0.96, "shells_with_the_same_sign_of_a": "7 of 8", "same_strongest_shell": true, "mean_change_in_the_largest_principal_value_percent": 12}, "PBEsol": {"overlap_of_the_atoms'_spins": 0.91, "shells_with_the_same_sign_of_a": "8 of 8", "same_strongest_shell": true, "mean_change_in_the_largest_principal_value_percent": 15}}, "host_crystal": {"space_group": "R-3c", "primitive_cell_Å": ["-4.7596 0.0000 0.0000", "2.3798 -4.1219 0.0000", "-2.3798 1.3740 4.3321"], "supercell_matrix": [[-2, -3, -1], [0, 2, -1], [3, 0, -1]], "nearest_image_Å": 12.7}, "run_times": ["a rough start in PBEsol or PBEsol+U, an HSE06 relaxation, and the couplings in HSE06 and then in the three other methods, in VASP (191 atoms): 6,454 s on 16 vCPUs (Intel Xeon)."]}